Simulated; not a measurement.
{"formula": "Fe5CuAl6", "space_group": "Cmmm", "property": "Bader charges", "method": {"name": "r²SCAN, with Bader's analysis of the density", "program": "our DFT code", "known_error": "In our tests on over 100 crystals, our DFT code's and VASP's mean charges of an element differed by 0.01 e in the median, and by about 0.3 e at most, in perchlorates, where our DFT code's match a calculation with all the electrons."}, "notes": ["Sites are numbered by element in the order of the structure's list, and are given only where an element's atoms differ by 0.05 e or more.", "A Bader charge is not an oxidation state: in a salt it's usually smaller, and in an alloy it also counts how the atoms share the space.", "Our own script averages the atoms' charges, and gives any maximum of the density on a bond between two like atoms of a non-metal or metalloid to those atoms.", "Electrons between the atoms, as in an electride, count as an atom's unless the density has a maximum there.", "The remaining notes are on the crystal's structure and ground state.", "r²SCAN puts the magnetic metals Cr, Fe and Co too low in energy beside many of their compounds, so one that has been made can seem unstable, most of all where that element is among its competing phases.", "r²SCAN can give a metal moments that are too large, or that the real one lacks, and can choose the wrong order."], "caution": "The crystal's structure or ground state is in some doubt; see the notes after the results.", "structure": {"cell": {"a": 3.724, "b": 11.256, "c": 7.302}, "sites": [["Fe", "2a", 0, 0, 0], ["Fe", "4i", 0, 0.3331, 0], ["Fe", "4j", 0, 0.3349, 0.5], ["Cu", "2d", 0, 0, 0.5], ["Al", "4l", 0, 0.5, 0.2514], ["Al", "8n", 0, 0.1667, 0.2548]], "relaxed_in": "r²SCAN", "starting_structure": "a calculated one from the Alexandria database"}, "values": {"mean_charges_e": {"Fe": -1.08, "Cu": -1.06, "Al": 1.08}, "charges_of_unlike_sites_e": {"Fe1": -1.12, "Fe2": -0.82, "Fe3": -1.33}, "mean_basin_volumes_Å3": {"Fe": 16.5, "Cu": 15.5, "Al": 9.1}}, "ground_state": {"method": "r²SCAN", "program": "our DFT code", "energy_above_hull_meV_per_atom": 21, "magnetic_order": "ferrimagnetic"}, "notes_on_the_results": {"notes": ["The remaining notes are on the crystal's structure and ground state.", "The crystal's relaxation moved far from the starting structure."]}, "run_times": {"this_property": ["Our DFT code, r²SCAN single point with Bader charges (12 atoms, 600 k-points, spin-polarised): 57 s on 16 vCPUs (AMD EPYC)."]}}